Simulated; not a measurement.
{"formula": "Ba2Pd6GaSi", "space_group": "C2/m", "property": "electric field gradients and quadrupole couplings", "method": {"name": "r²SCAN", "program": "our DFT code", "known_error": "In our tests on 74 crystals, 83 quadrupole couplings of various elements lay typically 10% from the measured ones, and within 25% four times in five, though small ones can be far off."}, "notes": ["The gradients are for atoms at rest. Vzz is the tensor's principal value of largest size. A coupling is the size of eQVzz/h, for the isotope's tabulated quadrupole moment Q (Stone, IAEA, INDC(NDS)-0833, 2021). A site's number counts its element's sites in the structure's order."], "caution": "Some of these results are doubtful; see the notes after them.", "structure": {"cell": {"a": 11.976, "b": 5.813, "c": 7.878, "beta": 128.65}, "sites": [["Ba", "4i", 0.2601, 0, 0.8148], ["Pd", "4i", 0.251, 0, 0.3618], ["Pd", "8j", 0.0326, 0.242, 0.2985], ["Ga", "2a", 0, 0, 0], ["Si", "2d", 0, 0.5, 0.5]], "relaxed_in": "r²SCAN", "starting_structure": "a calculated one from the Alexandria database"}, "values": {"sites": {"Ba": {"Vzz_1e21_V_per_m2": -3.11, "asymmetry": 0.72, "isotope": "137Ba", "quadrupole_coupling_size_MHz": 17.7, "highest_NQR_line_MHz": 9.6}, "Pd1": {"Vzz_1e21_V_per_m2": -9.91, "asymmetry": 0.13, "isotope": "105Pd", "quadrupole_coupling_size_MHz": 158, "highest_NQR_line_MHz": 47.3}, "Pd2": {"Vzz_1e21_V_per_m2": -10.9, "asymmetry": 0.32, "isotope": "105Pd", "quadrupole_coupling_size_MHz": 173, "highest_NQR_line_MHz": 51.0}, "Ga": {"Vzz_1e21_V_per_m2": -13.8, "asymmetry": 0.27, "Vzz_axis": "at 37° to its shortest bond (to Pd)", "isotope": "69Ga", "quadrupole_coupling_size_MHz": 57.0, "highest_NQR_line_MHz": 28.8}, "Si": {"Vzz_1e21_V_per_m2": -4.37, "asymmetry": 0.18}}}, "ground_state": {"method": "r²SCAN", "program": "our DFT code", "energy_above_hull_meV_per_atom": 23, "magnetic_order": "none"}, "notes_on_the_results": {"notes": ["By Löwdin's projections, Ga's p orbital along the axis of Vzz holds 0.99 electrons, and the two across it 0.65 each on average. These counts move charge from anions to cations, so they compare only between sites with like neighbours, and to about 0.03 electron. In our tests such counts followed large changes of a gradient, but not always those of about 10%.", "The gradient at Pd1 and Pd2 is what is left of large parts that cancel. In our repeats of gradients over 0.3 × 10²¹ V/m² that passed our other checks, our DFT code's and VASP's sizes differed by over a quarter at 3 of 36 sites of Pd and 12 of 55 of Pt.", "At Ba, Pd1, Pd2 and Si, a coarser mesh of k-points may change the gradient by up to a quarter, or by 0.04 × 10²¹ V/m² where it is small."]}, "run_times": {"this_property": ["Our DFT code, r²SCAN single point with electric field gradients, 2 runs (10 atoms): 25 s (968 k-points) and 45 s (2,025 k-points) on 16 vCPUs (AMD EPYC).", "Our DFT code, r²SCAN single point (10 atoms, 480 k-points): 19 s on 16 vCPUs (AMD EPYC).", "Together these used 24 vCPU-minutes."]}}